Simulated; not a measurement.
{"formula": "AgCuSe", "space_group": "Pnma", "property": "effective masses", "method": {"name": "r²SCAN without spin–orbit coupling or phonons, as the bare bands' conductivity masses, averaged over each edge's carriers at 300 K", "program": "The DFT code and BoltzTraP2 26.3.1"}, "notes": ["A carrier's mass is the harmonic mean over directions.", "The distance to the next band is the least at one k-point, among the states within 0.1 eV of the edge.", "Coordinates of k are in the reciprocal axes of the conventional cell.", "The remaining notes are on the crystal's structure and ground state.", "r²SCAN puts Cu's and Ag's filled d levels too high, so such a compound's gap is typically 0.6 to 1.1 eV too narrow, and can close."], "caution": "Some of these results are doubtful; see the notes after them.", "structure": {"cell": {"a": 7.992, "b": 4.133, "c": 6.978}, "sites": [["Ag", "4c", 0.0276, 0.25, 0.1499], ["Cu", "4c", 0.2319, 0.25, 0.8129], ["Se", "4c", 0.2146, 0.25, 0.4663]], "relaxed_in": "r²SCAN", "starting_structure": "a calculated one from the Open Quantum Materials Database"}, "values": {"electron_mass_mₑ": 0.55, "electron_masses_by_direction_mₑ": {"along b": 0.39, "along c": 0.58, "along a": 0.82}, "electron_density_of_states_mass_mₑ": 0.57, "effective_density_of_conduction_states_at_300_K_per_cm3": 1.1e+19, "conduction_bottom_at": "Γ", "distance_to_the_next_conduction_band_eV": 0.94, "hole_mass_mₑ": 0.69, "hole_masses_by_direction_mₑ": {"along b": 0.32, "along c": 0.86, "along a": 15}, "hole_density_of_states_mass_mₑ": 2.3, "effective_density_of_valence_states_at_300_K_per_cm3": 8.7e+19, "valence_top_at": "near k = (0.02, 0, 0.09)", "distance_to_the_next_valence_band_eV": 0.0}, "ground_state": {"method": "r²SCAN", "program": "dft", "energy_above_hull_meV_per_atom": 27, "magnetic_order": "none"}, "notes_on_the_results": {"notes": ["The gap of these bands, 0.36 eV, is well under HSE06's with spin–orbit coupling, 0.81, so their edges may be other states than the real ones, or have other shapes.", "The remaining notes are on the crystal's structure and ground state.", "Another structure of this formula, one from Alexandria in space group C2/m, lies 19 meV per atom below the crystal."], "on_the_method": {"known_error": "These bands' gap is far from HSE06's, which our tests don't cover, and a light band's mass can then be off by a factor of two or more."}}, "run_times": {"this_property": ["r²SCAN single point with band energies, 2 runs (12 atoms, 108 k-points): 22 s (bands at 1 k-point) and 33 s (bands at 52 k-points) on 4 vCPUs (Intel Xeon).", "r²SCAN single point with band energies, 5 runs (12 atoms, 108 k-points): from 12 s (bands at 248 k-points) to 31 s (bands at 143 k-points) on 16 vCPUs, summing to 1.7 min.", "BoltzTraP2, band interpolation and Boltzmann transport (12 atoms, 5 bands, 669 irreducible k-points): 16 s on 4 vCPUs (Intel Xeon).", "Together these used 31 vCPU-minutes."]}}